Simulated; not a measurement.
{"material": "amorphous Si₇₀La₂₅Mg₅ oxynitride with 51% N", "family": "silicate glasses and oxynitrides", "design": {"base": "Si", "second": "Mg", "second_percent": 5, "third": "La", "third_percent": 25, "fourth": null, "fourth_percent": 0, "nitrogen": 51}, "nominal_atomic_percent": {"La": 10.19, "Mg": 2.04, "N": 30.22, "O": 29.03, "Si": 28.52}, "method": "One cell of this glass, which learned potentials quenched from the melt and DFT then relaxed. One cell's values scatter about the glass's. Springs kept the hot anions from pairing. So fast a quench leaves more disorder than a real glass has, and the composition may really crystallise or unmix. VASP then calculated the cells in r²SCAN+rVV10 at one k-point, without spin. A cell counts as relaxed if no force is over 0.15 eV/Å. A learned potential proposes how the ions follow a strain or a field, and directions in which it slides are pinned. That can leave one cell's modulus a fifth too high. The moduli are Voigt's averages, an upper bound. Neighbours are counted within 1.32 times the cation's usual distance to its three nearest anions, and their means are over the cations. The mean bond length averages each kind of bond's median. The formation energy is from the elements' crystals and molecules, whose runs had their own cutoff and k-meshes, with no correction. The electrons' responses are plain r²SCAN's. The spectrum is of independent electrons on a finer mesh, with the empty bands raised by HSE06's shift. Tauc's line is fitted where α is 30,000 to 200,000 per cm, and no gap is given where it ends well below the cells' lowest transitions. The index is at 633 nm, from ε∞ in a finite field, with that spectrum's dispersion.", "check_against_measurements": {"summary": "Against measurements on dense films and bulk glasses of oxides and oxynitrides, this method's mean error, and its root-mean-square error in a change, were: density 1% low and 5% (45 cases); Young's modulus 18% low and 21% (29 cases); index 1% high and 3% (34 cases); dielectric constant κ 3% low and 37% (76 cases); Tauc gap 13% low and 23% (31 cases, and 1 with no value). Over amorphous materials of all sorts, they were 1% high and 2% for 50 bond lengths, and 1% high and 13% for 53 coordination numbers. No formation energy or thermal conductivity was compared.", "properties": {"density": {"bar": "met", "least_change_taken_as_resolved": "12%"}, "Young's modulus": {"bar": "missed, with an error in a change of 21% (23% among films), against a bar of 11% and 64% for predicting no change", "least_change_taken_as_resolved": "26%"}, "refractive index": {"bar": "missed, with an error in a change of 4.1% among films, against a bar of 3.5% and 19% for predicting no change", "least_change_taken_as_resolved": "7%"}, "dielectric constant κ": {"bar": "missed, with an error in a change of 37% (45% among films), against a bar of 15% and 90% for predicting no change", "least_change_taken_as_resolved": "45%"}, "Tauc gap": {"bar": "missed, with an error in a change of 23%, against a bar of 9% and 39% for predicting no change", "least_change_taken_as_resolved": "26%"}, "mean bond length": {"bar": "missed, with an error in a change of 2.7% among films, against a bar of 2% and 22% for predicting no change", "least_change_taken_as_resolved": "4%"}, "mean coordination number": {"bar": "missed, with an error in a change of 13% (15% among films), against a bar of 10% and 69% for predicting no change", "least_change_taken_as_resolved": "17%"}}}, "atoms_in_the_cell": {"La": 11, "Mg": 2, "N": 31, "O": 30, "Si": 29}, "density_g_per_cm3": 4.059, "youngs_modulus_gpa": 113.56, "mean_coordination": 4.952, "mean_bond_length_angstrom": 2.084, "formation_energy_ev_per_atom": -2.199, "static_dielectric_constant": 14.974, "refractive_index": 1.972, "tauc_gap_ev": 4.309, "bulk_modulus_gpa": 98.542, "shear_modulus_gpa": 43.412, "electronic_dielectric_constant": 3.771, "hse06_gap_between_levels_at_gamma_ev": 4.278, "failures": [], "structure_from_the_learned_potential": {"cubic_cell_side_angstrom": 11.076, "positions_angstrom": {"La": [[3.618, 4.556, 3.565], [10.522, 0.008, 1.472], [3.444, 8.95, 6.571], [9.901, 9.037, 4.802], [5.888, 5.545, 0.138], [8.73, 3.32, 2.207], [5.038, 8.314, 2.78], [4.873, 1.234, 2.672], [1.478, 0.258, 8.737], [10.727, 2.698, 6.328], [6.629, 10.826, 6.522]], "Mg": [[10.423, 6.427, 1.066], [6.878, 2.493, 8.163]], "N": [[8.508, 2.632, 4.782], [3.298, 6.635, 7.388], [10.717, 1.113, 7.918], [0.052, 3.982, 3.886], [2.225, 5.648, 5.09], [3.923, 3.899, 6.281], [1.056, 8.204, 6.037], [7.828, 7.632, 4.287], [5.697, 2.092, 9.71], [6.773, 4.043, 6.517], [9.36, 5.097, 5.715], [4.932, 7.773, 9.358], [1.232, 8.727, 8.787], [3.53, 0.887, 0.065], [0.248, 2.495, 1.615], [6.59, 6.634, 1.956], [10.164, 6.881, 7.811], [2.025, 1.625, 6.366], [3.229, 2.353, 8.753], [8.472, 9.827, 0.865], [9.41, 4.009, 8.36], [2.697, 10.691, 4.701], [2.628, 8.075, 3.786], [1.852, 4.185, 7.656], [4.263, 10.648, 8.743], [7.664, 3.715, 10.796], [5.498, 9.013, 5.274], [9.311, 5.743, 2.701], [3.223, 5.292, 9.962], [2.545, 2.406, 3.534], [10.519, 8.192, 0.015]], "O": [[9.574, 1.993, 10.21], [8.949, 0.97, 2.821], [9.907, 10.566, 9.888], [1.479, 10.039, 11.073], [5.558, 1.79, 6.716], [5.971, 6.543, 6.112], [7.272, 4.897, 3.944], [2.904, 10.334, 2.179], [5.917, 10.249, 1.952], [7.699, 8.484, 6.794], [1.285, 5.124, 1.025], [10.017, 9.198, 7.333], [1.934, 7.415, 0.111], [5.61, 3.226, 1.264], [8.011, 0.874, 8.288], [8.789, 11.001, 5.295], [7.036, 1.145, 0.829], [7.848, 6.126, 7.869], [0.473, 9.742, 3.153], [5.325, 3.055, 4.252], [10.167, 4.409, 0.031], [3.774, 5.981, 1.458], [8.363, 8.46, 9.376], [1.33, 3.283, 10.266], [0.065, 6.819, 4.105], [6.618, 0.693, 4.234], [6.281, 10.033, 10.405], [5.424, 5.328, 8.521], [0.443, 1.324, 4.184], [3.981, 9.237, 0.17]], "Si": [[10.305, 5.398, 4.118], [8.871, 8.078, 7.891], [0.291, 8.137, 7.529], [0.98, 8.51, 10.437], [2.464, 3.866, 9.255], [9.154, 3.588, 9.972], [5.387, 3.142, 5.856], [2.876, 2.802, 7.128], [1.571, 7.166, 4.767], [9.218, 9.174, 10.585], [4.87, 9.386, 9.83], [7.966, 4.133, 5.228], [4.292, 1.171, 9.613], [8.198, 1.048, 4.269], [2.786, 5.263, 6.612], [6.459, 2.498, 0.031], [2.094, 9.669, 3.504], [3.011, 10.474, 0.555], [6.434, 5.549, 7.277], [7.732, 6.36, 3.154], [2.072, 1.158, 4.75], [2.596, 5.978, 0.363], [9.35, 5.431, 7.465], [0.539, 3.707, 0.511], [4.138, 6.44, 8.794], [6.716, 7.898, 5.527], [9.48, 0.842, 8.969], [6.956, 10.533, 0.729], [0.838, 2.674, 3.221]]}}, "structure_relaxed_by_dft": {"cubic_cell_side_angstrom": 11.058, "positions_angstrom": {"La": [[3.614, 4.565, 3.538], [10.513, 11.051, 1.46], [3.443, 8.952, 6.618], [9.879, 9.008, 4.826], [5.869, 5.537, 0.145], [8.723, 3.317, 2.198], [5.048, 8.296, 2.828], [4.842, 1.244, 2.654], [1.491, 0.259, 8.704], [10.689, 2.67, 6.288], [6.596, 10.81, 6.518]], "Mg": [[10.439, 6.444, 1.094], [6.867, 2.493, 8.124]], "N": [[8.49, 2.611, 4.776], [3.287, 6.628, 7.383], [10.726, 1.146, 7.94], [0.078, 3.98, 3.889], [2.244, 5.661, 5.069], [3.909, 3.905, 6.257], [1.075, 8.209, 6.027], [7.811, 7.624, 4.271], [5.706, 2.097, 9.679], [6.762, 4.033, 6.509], [9.365, 5.067, 5.709], [4.949, 7.769, 9.319], [1.268, 8.708, 8.776], [3.522, 0.891, 0.046], [0.22, 2.485, 1.612], [6.556, 6.582, 1.976], [10.176, 6.851, 7.798], [2.017, 1.623, 6.346], [3.23, 2.361, 8.734], [8.449, 9.81, 0.866], [9.362, 3.981, 8.354], [2.702, 10.668, 4.69], [2.63, 8.058, 3.737], [1.838, 4.184, 7.637], [4.277, 10.635, 8.708], [7.645, 3.724, 10.833], [5.486, 9.0, 5.303], [9.312, 5.744, 2.697], [3.203, 5.292, 9.949], [2.547, 2.391, 3.51], [10.502, 8.191, 0.011]], "O": [[9.522, 1.982, 10.219], [8.924, 0.976, 2.802], [9.878, 10.544, 9.859], [1.466, 10.038, 11.051], [5.523, 1.791, 6.7], [5.974, 6.522, 6.093], [7.287, 4.884, 3.943], [2.903, 10.336, 2.166], [5.882, 10.215, 1.948], [7.714, 8.466, 6.768], [1.294, 5.094, 1.034], [10.016, 9.169, 7.346], [1.92, 7.404, 0.137], [5.55, 3.229, 1.254], [8.009, 0.878, 8.245], [8.767, 10.977, 5.293], [6.979, 1.147, 0.852], [7.855, 6.13, 7.847], [0.47, 9.716, 3.154], [5.322, 3.061, 4.231], [10.148, 4.41, 0.026], [3.761, 5.967, 1.469], [8.34, 8.413, 9.367], [1.314, 3.265, 10.242], [0.067, 6.822, 4.116], [6.591, 0.682, 4.216], [6.272, 10.029, 10.387], [5.418, 5.321, 8.511], [0.44, 1.32, 4.174], [3.958, 9.219, 0.138]], "Si": [[10.303, 5.39, 4.112], [8.861, 8.028, 7.884], [0.315, 8.116, 7.524], [0.982, 8.504, 10.422], [2.446, 3.858, 9.234], [9.117, 3.583, 9.971], [5.365, 3.146, 5.839], [2.867, 2.802, 7.11], [1.586, 7.174, 4.751], [9.189, 9.154, 10.565], [4.872, 9.379, 9.8], [7.958, 4.11, 5.228], [4.299, 1.181, 9.584], [8.175, 1.035, 4.254], [2.776, 5.263, 6.595], [6.431, 2.503, 0.038], [2.098, 9.653, 3.487], [3.004, 10.462, 0.543], [6.433, 5.537, 7.271], [7.731, 6.342, 3.151], [2.075, 1.152, 4.732], [2.584, 5.965, 0.368], [9.359, 5.405, 7.458], [0.527, 3.693, 0.509], [4.126, 6.437, 8.786], [6.713, 7.888, 5.521], [9.463, 0.847, 8.962], [6.938, 10.516, 0.741], [0.841, 2.671, 3.206]]}}, "run_times": ["melt and quench on the learned potential PET-MAD-S 1.6 (with VASP's single points, to correct its pressure), 6 runs (98 to 103 atoms): 5,868 to 7,700 s each on 4 vCPUs (AMD EPYC).", "r²SCAN+rVV10 relaxation in VASP, 6 runs (98 to 103 atoms): 368 to 2,265 s each on 16 vCPUs (AMD EPYC, Intel Xeon).", "r²SCAN response to a field in VASP, 4 runs (98 to 103 atoms): 1,057 to 2,800 s each on 16 vCPUs (AMD EPYC).", "r²SCAN+rVV10 force constants in VASP, 4 runs (98 to 103 atoms): 508 to 730 s each on 16 vCPUs (AMD EPYC, Intel Xeon).", "r²SCAN+rVV10 elastic constants in VASP, 6 runs (98 to 103 atoms): 832 to 1,467 s each on 16 vCPUs (AMD EPYC, Intel Xeon).", "HSE06 levels in VASP, 4 runs (98 to 103 atoms): 196 to 281 s each on 16 vCPUs (AMD EPYC).", "r²SCAN optical spectrum in VASP, 4 runs (98 to 103 atoms): 460 to 1,094 s each on 16 vCPUs (AMD EPYC, Intel Xeon)."]}